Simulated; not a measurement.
{"formula": "LiAlF4", "space_group": "C2/c", "property": "refractive index and optical absorption", "method": {"name": "r²SCAN by independent particles, moved to HSE06's gap, without excitons, local fields, phonons or spin–orbit coupling", "program": "dft", "known_error": "In our tests on 54 crystals with direct gaps over 1.2 eV, it missed the refractive index measured below the gap by 3% on average, while Abbe numbers were about a quarter too high, and absorption near the edge was often only half the measured."}, "notes": ["The onsets rest on HSE06's gap, which is too narrow in such halides, and leave out excitons, which lower a real edge and so take back part of that error. In our tests on five, that gap lay from 1.5 eV under the measured edge of absorption to 0.3 above it.", "The remaining notes are on the crystal's structure and ground state.", "The gap of a halide in r²SCAN is typically 25 to 35% too narrow, by our tests."], "structure": {"cell": {"a": 11.322, "b": 4.822, "c": 5.154, "beta": 89.79}, "sites": [["Li", "4e", 0, -0.0259, 0.25], ["Al", "4c", 0.25, 0.25, 0], ["F", "8f", 0.0991, 0.1448, 1.0121], ["F", "8f", 0.2159, 0.4647, 0.7194]], "relaxed_in": "r²SCAN", "starting_structure": "a calculated one from the Alexandria database"}, "values": {"refractive_index_at_long_wavelengths": 1.32, "electronic_permittivity": 1.75, "refractive_index_at_589_nm": 1.33, "birefringence_at_long_wavelengths": 0.006, "birefringence_at_589_nm": 0.006, "abbe_number": 140, "onset_of_direct_absorption_at_1_per_μm_eV": 10.46, "onset_above_band_gap_eV": 0.51, "onset_of_direct_absorption_at_10_per_μm_eV": 10.82, "direct_absorption_at_589_nm_per_μm": 0, "efficiency_of_an_ideal_solar_cell_0.5_μm_thick_by_direct_absorption_percent": 0.0}, "ground_state": {"method": "r²SCAN", "program": "dft", "energy_above_hull_meV_per_atom": 13, "magnetic_order": "none"}, "notes_on_the_results": {"notes": ["Every transition is moved up by 1.42 eV, which makes the least direct gap 9.95 eV, as in HSE06. That is also its band gap.", "The transition across r²SCAN's least direct gap, at Γ, is forbidden or nearly so: its Kane energy 2|p|²/m is under 0.01 eV. The first transition at that point whose mean Kane energy is 1 eV or more lies 0.49 eV higher.", "Direct absorption that is under 1 per μm, but can still matter in a thick piece, begins at the least direct gap of 9.95 eV.", "Some polarisation reaches 1 per μm at 10.43 eV, and at 10.63 eV all of them do, a spread of 0.21 eV. The first polarisation lies along b and the last at 27° from a, 90° apart."]}, "run_times": {"this_property": ["HSE06 single point with band energies (12 atoms, 36 k-points, bands at 4 k-points): 7 s on 16 vCPUs (Intel Xeon).", "r²SCAN single point with independent-particle optics (12 atoms, 120 k-points, 60-point k-mesh for the optics, 76 bands, k·p interpolation between the k-points): 43 s on 4 vCPUs (Intel Xeon).", "r²SCAN single point with independent-particle optics (12 atoms, 120 k-points, 1 k-point for the optics, 29 empty bands): 14 s on 4 vCPUs (Intel Xeon).", "Together these used 5.7 vCPU-minutes."]}}